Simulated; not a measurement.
{"formula": "BaSeO3", "space_group": "P2_1/m", "property": "relaxed structure and formation energy", "method": {"name": "r²SCAN", "program": "dft", "known_error": "On oxides and halides in our tests, it missed measured formation enthalpies by 0.07 eV per atom and volumes by 1% on average. Its competing phases and elements may have used any of our builds. Put on one zero, their energies agreed within 0.13 meV per atom in nine of ten, but about one magnetic run in fifty ended in another state."}, "notes": ["A learned potential took the relaxation's first steps, and DFT finished it. No distortion of lower symmetry was looked for, except any that an order of spins or orbitals brings, so the crystal may be unstable against one.", "The hull is built from a list of measured and predicted phases of these elements, in the same method. Most of those were relaxed by a learned potential and then loosely by DFT, which in a few left the potential's cell as it was.", "A label such as O1 counts that element's sites, in the structure's order.", "The formation energy is relative to bcc Ba, trigonal Se and O₂ molecules.", "The gap in r²SCAN is typically 20 to 30% too narrow, by our tests."], "values": {"formation_energy_eV_per_atom": -2.065, "energy_above_hull_meV_per_atom": 0, "cohesive_energy_eV_per_atom": 4.68, "band_gap_eV": 4.36, "gap_is_direct": true, "least_direct_gap_eV": 4.36, "density_g_per_cm3": 5.02, "volume_Å3_per_atom": 17.49, "magnetic_order": "none", "dimensions_of_bonding": 3, "is_polar": false, "nearest_neighbours_Å": {"Se–O": 1.7, "Ba–O": 2.78}, "neighbours": {"Ba": "9 O at 2.78 to 3.09 Å", "Se": "3 O at 1.70 Å [SeO₃ trigonal pyramid]", "O1": "1 Se at 1.70 Å and 3 Ba (1 at 2.82 and 2 at 3.09 Å)", "O2": "1 Se at 1.70 Å and 3 Ba (1 at 2.78, 1 at 2.83 and 1 at 2.85 Å)"}, "lowest_mixture_of_other_formulas": [{"formula": "BaSeO4", "space_group": "Pnma", "share_of_atoms": 0.9, "formation_energy_eV_per_atom": -1.875, "structure_is_from": "the Materials Project"}, {"formula": "BaSe", "space_group": "Fm-3m", "share_of_atoms": 0.1, "formation_energy_eV_per_atom": -2.389, "structure_is_from": "the Materials Project"}], "energy_above_that_mixture_meV_per_atom": -139}, "measured": ["The measured enthalpy of formation is −2.157 eV per atom, taken here to be of the form with space group P2_1/m (quoted from Dean, Lange's Handbook of Chemistry, 1979).", "A measured enthalpy of formation is usually for about 298 K, and from the elements in their standard states. It includes zero-point motion and the heat that the compound and its elements take up from 0 K, which a calculated formation energy leaves out.", "Measured: formation enthalpy -1041 kJ/mol, or -2.157 eV per atom.", "Measured: formation enthalpy -1040.6 kJ/mol (single crystal, 298 K)."], "structure": {"cell": {"a": 4.71, "b": 5.658, "c": 6.866, "beta": 107.11}, "sites": [["Ba", "2e", 0.1566, 0.25, 0.292], ["Se", "2e", 0.4322, 0.25, 0.838], ["O", "2e", 0.8069, 0.25, 0.8808], ["O", "4f", 0.3236, 0.017, 0.6768]], "relaxed_in": "r²SCAN", "before_relaxation": {"source": "a calculated one from the Materials Project", "space_group": "P2_1/m", "cell": {"a": 4.727, "b": 5.684, "c": 6.882, "beta": 107.08}, "sites": [["Ba", "2e", 0.1555, 0.25, 0.292], ["Se", "2e", 0.4341, 0.25, 0.8389], ["O", "2e", 0.8084, 0.25, 0.8796], ["O", "4f", 0.325, 0.0171, 0.6778]]}}, "notes_on_the_results": {"notes": ["Through its 9 O, Ba shares edges with 8 Ba and 3 Se, and corners with 2 Ba and 3 Se. Through its 3 O, Se shares edges with 3 Ba, and corners with 3 Ba.", "Another structure of this formula, one built by analogy with a form of SrSeO₃, in space group Pnma, is level with the crystal, and has nearly the same volume.", "The relaxed crystal is itself among the listed phases, one from the Materials Project, and the Materials Project or the COD lists a sample in its space group.", "No moments survive from a start with parallel spins.", "The band gap is direct, at a point near k = (0.5, 0.28, −0.5). Here k is in the reciprocal axes of the conventional cell."]}, "run_times": {"relaxation_and_ground_state": ["r²SCAN single point, 2 runs (10 atoms): 15 s (60 k-points, spin-polarised) and 16 s (216 k-points) on 4 vCPUs (Intel Xeon).", "r²SCAN relaxation (10 atoms, 60 k-points, 5 steps): 12 s on 4 vCPUs (Intel Xeon).", "r²SCAN single point with band energies (10 atoms, 60 k-points, bands at 135 k-points): 8 s on 16 vCPUs (Intel Xeon).", "r²SCAN single point with band energies, 2 runs (10 atoms, 60 k-points): 14 s (bands at 28 k-points) and 15 s (bands at 51 k-points) on 4 vCPUs (Intel Xeon).", "Together these used 6.9 vCPU-minutes."]}}